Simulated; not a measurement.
{"material": "amorphous SiO₂/largely crystalline HfO₂ with an oxide layer of Ac, at 3.6×10¹⁴ cations/cm²", "family": "thinner and thicker dipole layers between amorphous silica and largely crystalline hafnia", "design": {"dopant": "Ac", "codopant": null, "share": 50, "cations": 4}, "added_cations_1e14_per_cm2": {"Ac": 3.63}, "method": "Learned potentials made this structure. NEP89 quenched the two films, and PET-MAD relaxed them, and then, with every mass set to 25 u, melted the middle of the stack at 5000 K, held it at 3200 K for 4.5 ps, cooled it to 1400 K in 9 ps and then to 100 K, and relaxed it. r²SCAN at 500 eV (PAW, Γ point, dipole correction) then relaxed it for up to 12 steps, towards 0.12 eV/Å. Atoms tagged 0 stayed where the potentials put them, and those tagged 2 moved as one body. The undoped stacks' and crystalline oxides' values were calculated beforehand in the DFT code, with the same PAW files. A threshold shift is the vacuum step of a blank, which is the same stack with a layer of HfO₂, less this stack's. The blank's layer has as many cations as this one. What HSE06 adds to the blank is taken from a blank with eight. No cell was tested for whether bonds still join the silica to the hafnia.", "check_against_measurements": "At this dose the method failed its check. With La, Al and Y, mean shifts from the blank were 0.165 V off, where predicting no shift gives 0.166, though the three came out in the measured order. From the stack with no layer, which wasn't the check's zero, they were 0.05 V off. The measured values were interpolated or scaled from other doses, and the other elements and quantities are unchecked at this one. No measured shift was compared for Ac.", "limits": "There is no silicon channel, gate metal or fixed charge, and the layer was put at the interface by hand. The potentials have no explicit long-range electrostatics. PET-MAD's energies favour large dipoles more than r²SCAN's do, so it probably exaggerates differences between layers. The slab's free faces can set its gap. The melt's height is fixed by an assumed volume for each oxide, which the added thickness mostly repeats.", "note": "This is one small glass. Its step scatters from glass to glass by 0.6 to 1.2 V, depending on the layer, so only the mean of many is a prediction. A state's shares are as the DFT code divides it among the atoms, and another division would give other shares.", "zero_of_the_shifts": "The blank only adds HfO₂ to HfO₂, which should shift nothing, yet its vacuum step lies 0.21 ± 0.05 V from that of the stack with no layer, for an unknown cause. So the zero of these shifts is unsure by about that much, and those from the blank were mostly more negative than the measured ones.", "threshold_shift_of_all_cells_V": {"mean": -0.321, "standard_error": 0.074, "cells": 128, "mean_from_the_stack_with_no_layer": -0.108}, "r2SCAN": {"vacuum_step_hafnia_less_silica_eV": -1.373, "slab_gap_eV": 4.377, "highest_filled_state_shares": {"O": 0.93, "Si": 0.0, "Hf": 0.02, "Ac": 0.05}, "lowest_empty_state_shares": {"O": 0.4, "Si": 0.0, "Hf": 0.59, "Ac": 0.0}, "threshold_shift_V": -0.329, "largest_force_left_eV_per_angstrom": 0.758, "dopants": {"Ac": {"effective_coordination_number": 5.12, "oxygen_bond_angstrom": 2.533, "share_of_its_oxygens_on_Si": 0.28, "share_of_its_oxygens_on_Hf": 0.83}}, "Si_O_Si_bridges": 44, "oxygens_on_one_Si": 8, "O_O_bonds": 0}, "structure_from_the_learned_potentials": {"cell_angstrom": [10.5, 10.5, 28.0], "elements": "O Si Si O O Si Si O O Si O O Si O O O O O Si O O O O O O O O O Si O O Si O O O Si Si O O O Si O O O Si O O Si O O Si Si Si O Si O O O O Si O O Si Si Si O Si Si O O O O O O Hf O Hf Hf O O O O Hf Hf O Hf O O O O O O Hf Hf O O Hf Hf O O Hf O O Hf Hf O O O O Hf Hf O O Hf O O Hf O O O O O Hf O O Hf O Hf O Hf O O O O Hf O O O Hf O O O O Hf O O O Ac Ac O O Ac O Ac", "tags": "0111010000010110100011110101010100000000111101111010001110010101110110011122112221212211122212112211221222211112112111221212121112222212112211211111111111", "positions_angstrom": [[0.079, 10.281, 7.571], [8.383, 2.658, 12.881], [7.022, 6.691, 10.105], [0.683, 3.495, 9.705], [1.404, 2.57, 7.368], [7.079, 3.708, 8.912], [5.028, 10.358, 6.936], [2.867, 2.865, 5.257], [10.083, 4.404, 7.591], [9.795, 4.608, 5.98], [2.537, 8.238, 8.34], [8.529, 3.35, 9.517], [1.362, 2.436, 5.746], [9.172, 8.958, 12.065], [6.418, 0.322, 10.666], [9.0, 10.304, 5.412], [8.613, 6.945, 10.444], [5.268, 10.115, 8.515], [1.043, 3.939, 8.167], [8.203, 4.44, 5.628], [8.709, 9.358, 9.453], [6.179, 6.636, 11.519], [2.166, 2.08, 12.918], [0.431, 8.401, 10.163], [4.459, 1.349, 6.632], [10.402, 10.107, 14.228], [0.972, 0.906, 5.356], [4.769, 8.922, 11.054], [0.024, 10.211, 5.934], [2.95, 4.263, 11.632], [4.045, 9.175, 6.403], [5.958, 1.861, 10.995], [6.815, 3.069, 7.412], [0.403, 8.743, 5.413], [2.076, 5.134, 7.772], [9.358, 0.05, 8.624], [3.682, 5.298, 7.994], [0.218, 3.483, 5.219], [10.279, 6.094, 5.53], [7.656, 1.917, 5.293], [4.958, 7.645, 12.078], [10.322, 7.662, 14.141], [8.468, 4.052, 13.706], [4.425, 1.926, 11.507], [0.621, 7.326, 6.153], [4.041, 5.403, 9.566], [4.211, 3.117, 13.838], [5.772, 9.488, 9.904], [6.506, 8.088, 9.426], [2.228, 7.192, 5.942], [9.374, 8.914, 13.672], [4.264, 2.882, 6.103], [7.805, 0.562, 6.157], [8.265, 0.832, 7.702], [9.833, 2.663, 10.177], [5.986, 2.873, 9.75], [6.894, 5.34, 9.178], [6.435, 10.212, 6.153], [4.238, 3.925, 7.361], [3.04, 5.675, 10.822], [4.31, 6.599, 7.241], [1.71, 6.296, 10.069], [3.308, 7.849, 6.951], [3.452, 2.89, 12.391], [1.232, 7.537, 9.052], [9.927, 1.125, 9.706], [7.058, 3.302, 5.841], [9.366, 8.385, 10.575], [3.609, 6.736, 11.901], [5.545, 3.432, 5.224], [0.199, 7.421, 7.737], [9.611, 2.682, 11.794], [9.897, 7.169, 19.085], [9.647, 3.676, 19.209], [4.215, 3.75, 21.255], [0.333, 3.753, 22.73], [2.996, 0.136, 17.589], [0.451, 5.206, 18.724], [5.631, 5.505, 20.772], [3.101, 5.5, 20.967], [2.775, 0.249, 22.778], [1.949, 8.732, 17.653], [6.879, 1.999, 22.356], [0.982, 8.939, 15.578], [8.352, 5.5, 20.968], [6.88, 8.998, 22.356], [6.227, 2.818, 16.085], [9.443, 0.21, 19.173], [2.406, 4.124, 15.608], [8.024, 7.248, 22.779], [5.584, 3.753, 22.727], [5.628, 2.003, 20.77], [3.308, 7.233, 17.064], [1.63, 8.998, 22.357], [1.508, 3.389, 18.346], [2.265, 5.813, 18.077], [1.63, 5.499, 22.358], [4.216, 7.25, 21.257], [2.516, 0.046, 15.463], [9.098, 2.104, 17.154], [1.63, 1.999, 22.356], [0.334, 0.253, 22.729], [4.652, 5.641, 16.86], [9.467, 3.75, 21.256], [9.466, 7.252, 21.256], [0.333, 7.254, 22.732], [0.379, 2.004, 20.772], [8.326, 1.453, 13.974], [4.484, 8.972, 16.888], [5.734, 9.117, 18.55], [5.743, 5.701, 18.67], [3.102, 8.999, 20.968], [3.441, 2.001, 16.878], [8.512, 6.692, 17.195], [8.025, 0.249, 22.778], [7.383, 4.964, 17.924], [2.48, 2.186, 14.9], [4.66, 3.931, 18.955], [2.774, 7.247, 22.78], [3.101, 2.002, 20.966], [6.947, 7.5, 18.259], [8.351, 9.0, 20.967], [9.67, 1.202, 15.467], [2.776, 3.749, 22.781], [2.182, 7.32, 15.456], [9.465, 0.251, 21.254], [4.414, 0.137, 19.048], [3.208, 3.978, 17.438], [6.705, 10.372, 17.347], [4.215, 0.251, 21.255], [5.583, 0.254, 22.728], [0.381, 5.504, 20.773], [8.352, 2.001, 20.966], [5.583, 7.253, 22.731], [0.137, 9.165, 18.571], [0.38, 9.003, 20.772], [9.908, 8.276, 16.81], [0.478, 2.529, 15.021], [6.88, 5.499, 22.357], [5.63, 9.003, 20.773], [4.439, 7.351, 19.038], [0.27, 0.132, 16.853], [8.026, 3.749, 22.78], [0.089, 1.872, 18.598], [1.583, 0.45, 18.928], [10.105, 5.396, 16.951], [6.926, 2.51, 12.141], [6.87, 2.263, 18.174], [5.974, 9.995, 14.908], [7.996, 6.211, 15.414], [8.002, 9.151, 14.466], [10.496, 5.211, 14.676], [5.226, 8.151, 13.569], [6.228, 4.604, 14.779]]}, "structure_after_r2SCAN": {"cell_angstrom": [10.5, 10.5, 28.0], "elements": "O Si Si O O Si Si O O Si O O Si O O O O O Si O O O O O O O O O Si O O Si O O O Si Si O O O Si O O O Si O O Si O O Si Si Si O Si O O O O Si O O Si Si Si O Si Si O O O O O O Hf O Hf Hf O O O O Hf Hf O Hf O O O O O O Hf Hf O O Hf Hf O O Hf O O Hf Hf O O O O Hf Hf O O Hf O O Hf O O O O O Hf O O Hf O Hf O Hf O O O O Hf O O O Hf O O O O Hf O O O Ac Ac O O Ac O Ac", "tags": "0111010000010110100011110101010100000000111101111010001110010101110110011122112221212211122212112211221222211112112111221212121112222212112211211111111111", "positions_angstrom": [[0.079, 10.281, 7.571], [8.302, 2.49, 12.757], [6.967, 6.637, 10.01], [0.667, 3.49, 9.692], [1.404, 2.57, 7.368], [7.04, 3.664, 8.907], [5.028, 10.358, 6.936], [2.867, 2.865, 5.257], [10.083, 4.404, 7.591], [9.795, 4.608, 5.98], [2.537, 8.238, 8.34], [8.504, 3.331, 9.478], [1.362, 2.436, 5.746], [8.869, 8.773, 11.946], [6.354, 0.247, 10.686], [9.0, 10.304, 5.412], [8.581, 6.83, 10.258], [5.268, 10.115, 8.515], [1.043, 3.939, 8.167], [8.203, 4.44, 5.628], [8.691, 9.318, 9.365], [6.121, 6.579, 11.405], [2.008, 1.88, 12.689], [0.374, 8.345, 10.173], [4.459, 1.349, 6.632], [10.483, 9.797, 13.881], [0.972, 0.906, 5.356], [4.656, 8.798, 10.916], [0.024, 10.211, 5.934], [2.824, 4.172, 11.599], [4.045, 9.175, 6.403], [5.873, 1.799, 10.933], [6.815, 3.069, 7.412], [0.403, 8.743, 5.413], [2.076, 5.134, 7.772], [9.358, 0.05, 8.624], [3.682, 5.298, 7.994], [0.218, 3.483, 5.219], [10.279, 6.094, 5.53], [7.656, 1.917, 5.293], [4.899, 7.562, 11.985], [10.072, 7.346, 13.929], [8.369, 3.702, 13.823], [4.322, 1.863, 11.385], [0.621, 7.326, 6.153], [4.01, 5.352, 9.569], [4.007, 2.872, 13.783], [5.728, 9.426, 9.879], [6.495, 8.06, 9.354], [2.228, 7.192, 5.942], [9.26, 8.716, 13.512], [4.264, 2.882, 6.103], [7.805, 0.562, 6.157], [8.265, 0.832, 7.702], [9.813, 2.665, 10.144], [5.935, 2.775, 9.662], [6.804, 5.281, 9.106], [6.435, 10.212, 6.153], [4.238, 3.925, 7.361], [2.982, 5.591, 10.807], [4.31, 6.599, 7.241], [1.676, 6.262, 10.048], [3.308, 7.849, 6.951], [3.311, 2.749, 12.307], [1.225, 7.529, 9.056], [9.909, 1.109, 9.721], [7.058, 3.302, 5.841], [9.28, 8.286, 10.468], [3.552, 6.631, 11.895], [5.545, 3.432, 5.224], [0.199, 7.421, 7.737], [9.568, 2.749, 11.747], [9.597, 6.738, 18.872], [9.284, 3.234, 18.968], [3.941, 3.3, 21.016], [0.059, 3.303, 22.49], [2.81, -0.272, 17.369], [0.052, 4.81, 18.453], [5.356, 5.055, 20.533], [2.826, 5.05, 20.728], [2.501, -0.201, 22.538], [1.714, 8.329, 17.425], [6.604, 1.549, 22.116], [0.801, 8.54, 15.337], [8.078, 5.051, 20.728], [6.605, 8.549, 22.116], [6.18, 1.746, 15.732], [9.192, -0.214, 18.95], [2.01, 3.702, 15.411], [7.75, 6.799, 22.54], [5.31, 3.303, 22.488], [5.354, 1.553, 20.53], [3.037, 6.819, 16.861], [1.356, 8.548, 22.117], [1.164, 3.006, 18.163], [1.863, 5.436, 17.804], [1.355, 5.049, 22.118], [3.942, 6.8, 21.017], [2.321, -0.343, 15.289], [8.87, 1.618, 16.913], [1.355, 1.549, 22.116], [0.059, -0.197, 22.489], [4.277, 5.143, 16.656], [9.192, 3.3, 21.016], [9.191, 6.802, 21.016], [0.059, 6.805, 22.492], [0.104, 1.554, 20.532], [8.262, 1.08, 13.505], [4.238, 8.561, 16.716], [5.477, 8.601, 18.368], [5.439, 5.195, 18.418], [2.828, 8.549, 20.728], [3.165, 1.636, 16.679], [8.216, 6.389, 16.865], [7.751, -0.201, 22.538], [6.839, 4.308, 17.393], [2.173, 1.745, 14.692], [4.279, 3.485, 18.767], [2.5, 6.797, 22.54], [2.827, 1.552, 20.727], [6.666, 6.917, 18.134], [8.077, 8.551, 20.728], [9.312, 0.649, 15.199], [2.501, 3.299, 22.541], [1.965, 6.889, 15.21], [9.191, -0.199, 21.015], [4.203, -0.299, 18.835], [2.836, 3.581, 17.251], [6.598, 9.806, 17.345], [3.94, -0.199, 21.015], [5.309, -0.196, 22.489], [0.106, 5.055, 20.533], [8.077, 1.551, 20.726], [5.308, 6.803, 22.491], [-0.121, 8.743, 18.303], [0.106, 8.553, 20.532], [9.705, 7.778, 16.582], [0.217, 1.953, 14.847], [6.606, 5.049, 22.117], [5.356, 8.553, 20.533], [4.13, 6.854, 18.812], [-0.069, -0.418, 16.588], [7.751, 3.299, 22.54], [-0.185, 1.453, 18.34], [1.326, 0.054, 18.616], [9.655, 4.95, 16.689], [6.825, 2.547, 12.032], [6.684, 1.709, 18.035], [5.83, 9.908, 14.886], [7.476, 6.091, 15.168], [8.136, 9.267, 14.587], [10.498, 4.833, 14.441], [5.176, 8.114, 13.437], [6.098, 4.012, 14.882]]}, "run_times": ["melt and quench of 2 cells with the learned potential PET-MAD, 64 runs (154 atoms): 1,925 to 4,629 s each on 4 vCPUs (AMD EPYC, Intel Xeon).", "r²SCAN relaxation, 128 runs (154 atoms): 229 to 1,231 s each on 16 vCPUs (AMD EPYC, Intel Xeon).", "HSE06 single point, 4 runs (154 atoms): 626 to 1,275 s each on 16 vCPUs (AMD EPYC)."]}